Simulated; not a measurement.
{"formula": "KIO4", "space_group": "I4_1/a", "property": "point defect", "of": {"defect": "F on O's site"}, "method": {"name": "HSE06 supercell at one k-point, with the atoms held where r²SCAN left them after a search in PBEsol, and corrected for its size", "program": "VASP 6.6.1, with our DFT code for the band gap and the permittivities, and pydefect 0.10.1 for the correction"}, "notes": ["Charges from +1 to −1 were calculated, in a supercell of 60 atoms whose images lie 11.0 Å apart. There, at one mean-value k-point, away from Γ, VASP relaxed eleven defect structures with PBEsol, and then, with r²SCAN, the best at each charge that the defect held. A relaxation stops, often at its first step in the second functional, once it is predicted to gain under 4 meV more in the first or 8 meV in the second, and that gain is counted. One that runs out of steps may have up to 50 meV left. The size correction (after Kumagai and Oba) uses a static permittivity of 5.4 to 5.9 by axis.", "VASP then ran HSE06 on three of the defect's structures and on the perfect cell, with the atoms held. Those are the states that were stable in r²SCAN or might become so, and the hybrid hasn't tested any other charge. The valence-band top is the perfect cell's highest level, moved by r²SCAN's step from its k-point to the true top, and the gap of 4.4 eV is HSE06's by our DFT code. These values leave out spin–orbit coupling, which hardly changes the ground state's gap.", "Only the nearest neighbours are listed, so longer bonds may be left out.", "The remaining notes are on the crystal's structure and ground state.", "The gap in r²SCAN is typically 20 to 30% too narrow, by our tests."], "caution": "Some of these results are doubtful; see the notes after them.", "structure": {"origin_choice": 2, "cell": {"a": 5.746, "c": 12.481}, "sites": [["K", "4a", 0, 0.25, 0.125], ["I", "4b", 0, 0.25, 0.625], ["O", "16f", 0.1334, 0.0314, 0.7046]], "relaxed_in": "r²SCAN", "starting_structure": "a calculated one from the Materials Project"}, "values": {"host_band_gap_eV": 4.44, "stable_charges": [1, 0, -1], "transition_levels": [{"charges": "+1/0", "above_valence_band_eV": 2.48, "below_conduction_band_eV": 1.96}, {"charges": "0/-1", "above_valence_band_eV": 2.62, "below_conduction_band_eV": 1.82}]}, "ground_state": {"method": "r²SCAN", "program": "our DFT code", "energy_above_hull_meV_per_atom": 78, "magnetic_order": "none"}, "notes_on_the_results": {"notes": ["As the Fermi level rises through the gap, the defect's charge goes from +1 to 0, then −1. (+1/0) lies 2.48 eV above the valence-band top and 1.96 eV below the conduction-band bottom. (0/−1) lies 2.62 eV above the valence-band top and 1.82 eV below the conduction-band bottom.", "Counting from the valence-band top, the study from r²SCAN's energies, in the same gap, has (+1/0) at 2.38 eV; (0/−1) at 2.66 eV.", "At a charge of +1, it has 1 I at 1.90 Å, where O had 1 I at 1.78 Å, and lies 0.5 Å off the site. At a charge of 0, with one unpaired electron and 96% of the atoms' spin on three O, one F and one I, it has 1 I at 2.13 Å and 2 K at 2.64 Å, where O had 1 I at 1.78 Å and 1 K at 2.78 Å, and lies 0.4 Å off the site. At a charge of −1, it has 1 I at 2.16 Å, 3 O at 2.51 to 2.59 Å and 2 K at 2.58 to 2.67 Å, where O had 1 I at 1.78 Å and 2 K at 2.78 to 2.84 Å (of which 1 I is now 2.83 Å away), and lies 1.1 Å off the site.", "At a charge of −1, HSE06 leaves a force of 1.0 eV/Å, net of any in the perfect cell, on an atom, so that state might gain up to some tenths of an eV by relaxing.", "The charge 0 is stable by only 0.07 eV, which is within this method's error, so it may not be stable at all. HSE06 often makes so wide a gap too narrow, by a few tenths of an eV or, in the widest, by over 2 eV, so levels may lie further from one edge or both than is given, and one just inside the true gap may be missed."], "on_the_method": {"known_error": "Twenty donors' levels were 0.13 eV from measured ones on average, but the eight deeper than 0.1 eV were 0.3 off and the worst 1.2."}}, "run_times": {"this_property": ["Our DFT code, r²SCAN single point (12 atoms, 4×4×4 k-mesh): 11 s on 4 vCPUs (Intel Xeon).", "Our DFT code, HSE06 single point with band energies (12 atoms, 32 k-points, bands at 1 k-point): 17 s on 16 vCPUs (AMD EPYC).", "Our DFT code, r²SCAN single point with band energies (12 atoms, 5×5×5 k-mesh, bands at 4 k-points): 13 s on 4 vCPUs (Intel Xeon).", "Our DFT code, r²SCAN DFPT Γ-point phonons, permittivity and Born charges with their ground state (12 atoms, 4×4×4 k-mesh, further k-points of its own for the field's response): 17 s on 16 vCPUs (AMD EPYC).", "pydefect, finite-size charge corrections, 12 runs: 2 to 3 s each on 4 vCPUs (AMD EPYC), summing to 26 s.", "Its runs, timed or not, include those on the perfect crystal, and the semilocal search for the defect's structures."]}}